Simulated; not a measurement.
{"formula": "Cs2RuF6", "space_group": "I4/mmm", "property": "relaxed structure and formation energy", "method": {"name": "r²SCAN", "program": "dft", "known_error": "On oxides and halides in our tests, it missed measured formation enthalpies by 0.07 eV per atom and volumes by 1% on average. Its competing phases and elements may have used any of our builds. Put on one zero, their energies agreed within 0.13 meV per atom in nine of ten, but about one magnetic run in fifty ended in another state."}, "notes": ["A learned potential took the relaxation's first steps, and DFT finished it. No distortion of lower symmetry was looked for, except any that an order of spins or orbitals brings, so the crystal may be unstable against one.", "The hull is built from a list of measured and predicted phases of these elements, in the same method. Most of those were relaxed by a learned potential and then loosely by DFT, which in a few left the potential's cell as it was.", "In our tests the cohesive energies of 22 transition metals missed by 0.4 eV per atom on average, and a compound carries its elements' errors in proportion.", "A label such as F1 counts that element's sites, in the structure's order.", "The formation energy is relative to bcc Cs, hcp Ru and F₂ molecules.", "Its gap is called direct or indirect in the zone of the magnetic cell, which is 4 times as large as the crystal's primitive cell and folds its bands.", "The calculation leaves out spin–orbit coupling, which is strong on Ru, and can change or remove the moments, and with them the order and any gap.", "r²SCAN can choose the wrong magnetic order, or give one to a crystal that really has none."], "caution": "Some of these results are doubtful; see the notes after them.", "structure": {"cell": {"a": 6.498, "c": 8.734}, "sites": [["Cs", "4d", 0, 0.5, 0.25], ["Ru", "2a", 0, 0, 0], ["F", "4e", 0, 0, 0.2166], ["F", "8h", 0.2119, 0.2119, 0]], "relaxed_in": "r²SCAN", "before_relaxation": {"source": "a calculated one from the Alexandria database", "space_group": "Fm-3m", "cell": {"a": 9.201}, "sites": [["Cs", "8c", 0.25, 0.25, 0.25], ["Ru", "4a", 0, 0, 0], ["F", "24e", 0.2129, 0, 0]]}}, "values": {"formation_energy_eV_per_atom": -2.612, "energy_above_hull_meV_per_atom": 0, "cohesive_energy_eV_per_atom": 4.05, "band_gap_eV": 0.71, "gap_is_direct": true, "least_direct_gap_eV": 0.71, "density_g_per_cm3": 4.33, "volume_Å3_per_atom": 20.49, "magnetic_order": "antiferromagnetic", "kind_of_order_is_decided_in_this_method": false, "net_moment_μB_per_formula_unit": 0.0, "dimensions_of_bonding": 3, "is_polar": false, "nearest_neighbours_Å": {"Ru–F": 1.89, "Cs–F": 3.19}, "neighbours": {"Cs": "12 F (8 at 3.19 and 4 at 3.26 Å) [distorted CsF₁₂ cuboctahedron]", "Ru": "6 F (2 at 1.89 and 4 at 1.95 Å) [RuF₆ octahedron]", "F1": "1 Ru at 1.89 Å and 4 Cs at 3.26 Å", "F2": "1 Ru at 1.95 Å and 4 Cs at 3.19 Å"}, "shortest_distances_of_other_pairs_Å": {"Cs–Ru": 3.91}, "lowest_mixture_of_other_formulas": [{"formula": "Cs3RuF7", "space_group": "P4/mbm", "share_of_atoms": 0.611, "formation_energy_eV_per_atom": -2.661, "structure_is_from": "Alexandria"}, {"formula": "CsRuF5", "space_group": "P2_12_12_1", "share_of_atoms": 0.389, "formation_energy_eV_per_atom": -2.409, "structure_is_by_analogy": true}], "energy_above_that_mixture_meV_per_atom": -49}, "notes_on_the_results": {"notes": ["The crystal's relaxation began in space group Fm-3m with 9 atoms in the primitive cell, and didn't keep that symmetry.", "Another structure of this formula, one built by analogy with a form of Cs₂TcF₆, in space group P-3m1, lies 4 meV per atom below the crystal, which counts as a tie, and its volume is about 8% smaller.", "The magnetic order is undecided, since the lowest states are too close to rank with confidence.", "Without a U, the gap in r²SCAN of a compound with moments on an open d shell can be several times too narrow."]}, "run_times": {"relaxation_and_ground_state": ["The learned potential PET-MAD, first guess at the structure, which DFT may not use (9 atoms): 11 s on 4 vCPUs (AMD EPYC).", "r²SCAN single point, 9 runs (spin-polarised): from 4 s (9 atoms, 5×5×5 k-mesh, light settings) to 17 s (18 atoms, 64 k-points, light settings) on 4 vCPUs (AMD EPYC), summing to 76 s.", "r²SCAN relaxation (9 atoms, 6×6×6 k-mesh, spin-polarised, 4 steps): 14 s on 16 vCPUs (AMD EPYC).", "r²SCAN single point, 6 runs: from 3 s (9 atoms, 5×5×5 k-mesh, light settings) to 18 s (18 atoms, 96 k-points, spin-polarised) on 4 vCPUs (AMD EPYC), summing to 55 s.", "r²SCAN single point, 4 runs (36 atoms, spin-polarised): from 23 s (64 k-points, light settings) to 38 s (72 k-points) on 16 vCPUs (AMD EPYC), summing to 1.9 min.", "r²SCAN relaxation, 3 runs (spin-polarised): from 10 s (9 atoms, 5×5×5 k-mesh, 7 steps) to 81 s (36 atoms, 36 k-points, 11 steps) on 16 vCPUs (AMD EPYC), summing to 1.8 min.", "r²SCAN single point with band energies, 2 runs (36 atoms, 72 k-points, spin-polarised): 51 s (bands at 31 k-points) and 81 s (bands at 66 k-points) on 16 vCPUs (AMD EPYC).", "Together these used 1.8 vCPU-hours."]}}